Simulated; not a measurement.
{"formula": "Ba2GeTe4", "space_group": "Ama2", "property": "refractive index and optical absorption", "method": {"name": "r²SCAN+rVV10 by independent particles, moved to HSE06's gap, without excitons, local fields, phonons or spin–orbit coupling", "program": "dft", "known_error": "In our tests on 54 crystals with direct gaps over 1.2 eV, it missed the refractive index measured below the gap by 3% on average, while Abbe numbers were about a quarter too high, and absorption near the edge was often only half the measured."}, "notes": ["If p, d or f levels of Te form a band edge, spin–orbit coupling mixes them, which can brighten a weak or forbidden transition, though not one that parity forbids.", "The onsets share the error of HSE06's gap. In our tests on 150 semiconductors to which it gave 1 to 4 eV, HSE06 missed the measured gap by 0.3 eV on average, and was up to about 1 eV too narrow in ionic ones.", "Coordinates of k are in the reciprocal axes of the conventional cell.", "The remaining notes are on the crystal's structure and ground state.", "Without spin–orbit coupling, a narrow gap in r²SCAN+rVV10 of a compound of Sb, Te, Hg or Tl can be too wide as well as too narrow.", "With spin–orbit coupling a gap in r²SCAN+rVV10 is usually too narrow, so it needn't be nearer the real one than the gap without."], "caution": "Some of these results are doubtful; see the notes after them.", "values": {"refractive_index_at_long_wavelengths": 2.68, "electronic_permittivity": 7.2, "refractive_index_at_589_nm": 3.25, "refractive_index_at_589_nm_by_polarisation": {"along a": 3.28, "along b": 3.15, "along c": 3.32}, "birefringence_at_long_wavelengths": 0.101, "birefringence_at_589_nm": 0.17, "abbe_number": null, "onset_of_direct_absorption_at_1_per_μm_eV": 2.11, "onset_above_band_gap_eV": 0.79, "onset_of_direct_absorption_at_10_per_μm_eV": 2.39, "direct_absorption_at_589_nm_per_μm": 0.97, "efficiency_of_an_ideal_solar_cell_0.5_μm_thick_by_direct_absorption_percent": 12.8}, "structure": {"cell": {"a": 11.383, "b": 11.529, "c": 8.26}, "sites": [["Ba", "4a", 0, 0, 0], ["Ba", "4b", 0.25, 0.1984, 0.4372], ["Ge", "4b", 0.25, 0.2781, 0.9632], ["Te", "4b", 0.25, 0.0798, 0.8104], ["Te", "4b", 0.25, 0.4317, 0.7321], ["Te", "8c", 0.0583, 0.2922, 0.1345]], "relaxed_in": "r²SCAN+rVV10", "starting_structure": "a calculated one, made by putting other elements into a structure from the Materials Project or the Crystallography Open Database and relaxing it with the learned potential PET-OMat"}, "ground_state": {"method": "r²SCAN+rVV10", "program": "dft", "energy_above_hull_meV_per_atom": 37, "magnetic_order": "none"}, "notes_on_the_results": {"notes": ["Every transition is moved up by 0.42 eV, which makes the least direct gap 1.46 eV, as in HSE06. The band gap in HSE06 is 1.32 eV, and without phonons nothing is absorbed between the two.", "The transition across r²SCAN+rVV10's least direct gap, at the zone-boundary point k = (0, 1, 0), is forbidden or nearly so: its Kane energy 2|p|²/m is under 0.01 eV. The first transition at that point whose mean Kane energy is 1 eV or more lies 2.17 eV higher.", "Direct absorption that is under 1 per μm, but can still matter in a thick piece, begins at the least direct gap of 1.46 eV.", "The polarisations' onsets lie close together: their spread, from where one reaches 1 per μm to where all do, is 0.08 eV.", "Up to 8 eV, the mean ε₂, smoothed, has peaks of 8.8 at 2.7 eV and 12 at 4.7 eV.", "Light of 589 nm lies above the direct gap, so the index there is the real part of a complex one, which we haven't tested and which can change fast with the wavelength. The mean index rises by 0.5691 from 656 to 486 nm, for an Abbe number of 4.0, which doesn't count, since the crystal absorbs at or near those wavelengths.", "Sunlight (AM1.5G) offers 35.5 mA/cm² above the band gap of 1.32 eV, of which a film 500 nm thick on a mirror, with no reflection at its front, absorbs 14.0 by direct transitions. With only the radiative loss of a perfect absorber with that gap, a film's efficiency would be 12.8%.", "Spin–orbit coupling, which is left out, narrows the least direct gap by 0.05 eV, and may move the onsets by as much."]}, "run_times": {"this_property": ["HSE06 single point (14 atoms, 32 k-points): 19 s on 32 vCPUs (AMD EPYC).", "r²SCAN+rVV10 single point with independent-particle optics (14 atoms, 75 k-points, 111 empty bands): 20 min on 4 vCPUs (AMD EPYC).", "r²SCAN+rVV10 single point with independent-particle optics (14 atoms, 75 k-points, 1 k-point for the optics, 45 empty bands): 39 s on 16 vCPUs (AMD EPYC).", "Together these used 1.7 vCPU-hours."]}}